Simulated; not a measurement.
{"material": "amorphous P₀.₇Y₀.₃O₁.₆N₀.₄ on GaN", "family": "amorphous insulators on GaN and silicon carbide", "design": {"channel": "GaN", "host": "P", "guest": "Y", "share": 0.3, "nitrogen": 0.2}, "what": "one cell of amorphous P₀.₇Y₀.₃O₁.₆N₀.₄", "formula": "Y11N15O59P26", "method": "Quenched from the melt with the learned potential PET-MAD, which also gave the vibrations, and relaxed with its cell in r²SCAN (our DFT code). The gap with vibrations is from one snapshot, so its difference from the gap at rest is noisy. A gap is at Γ. It passes over one filled level for every 20 anions, and up to as many empty ones that are spread over fewer than ten atoms. The optical permittivity is from r²SCAN in VASP.", "check_against_measurements": {"summary": "Barriers for holes were compared with 18 photoemission values from three groups, mostly of simple oxides on GaN. A change of insulator within one group's values was 0.63 eV off, against 1.03 eV for predicting no change, but among the metal oxides alone it was hardly better than predicting no change. Barriers for electrons failed the same check (1.6 eV off, no better than no change), and oxynitrides, the interface's own dipole and the other properties are unchecked.", "properties": {"barrier for holes": {"bar": "missed, with an error in a change of 0.63 eV, where 0.5 was allowed and predicting no change gives 1.03", "least_change_taken_as_resolved": "0.65 eV"}}, "failed": {"barrier for electrons": "an error in a change of 1.63 eV, against a bar of 0.50 and 1.60 for predicting no change"}}, "known_limit": "Against 12 measured cases on GaN and SiC, ten of this method's conduction edges were within about 0.8 eV, as often high as low. MgO's was about 3 eV too low, and that of an oxide of Al and Ti 1.5 eV too high. So a change in the barrier for electrons between insulators was no better than predicting none.", "caveats": ["By our own rule, a cell is partly crystallised if its cations' strongest Bragg peak is over half a perfect crystal's. Glassy ones have 0.15 to 0.4 of it, and some lie between.", "The hybrid's gaps of these glasses can miss those of real films by about 2 eV either way. Silica's is 9.9 eV against a measured 8.9 (Afanas'ev and Stesmans, 2000), and MgO's barriers on GaN are 2.3 eV for holes and 0.1 for electrons, against a measured 1.2 and 2.8 (Supardan and colleagues, 2019)."], "quench_ps": 13.8, "partly_crystallised": false, "density_g_cm3": 2.977, "optical_permittivity_zz": 2.689, "gap_ev": {"r2scan": 5.159, "hse06": 6.195, "dielectric_dependent_pbe0": 8.116, "dielectric_dependent_pbe0_with_vibrations": 7.609}, "cations": {"P": {"anions_around": 3.962, "median_bond_angstrom": 1.563}, "Y": {"anions_around": 6.818, "median_bond_angstrom": 2.328}}, "largest_force_left_ev_angstrom": 0.034, "structure_from_learned_potential": {"lattice_angstrom": [[11.879, 0.0, 0.0], [0.0, 11.879, 0.0], [0.0, 0.0, 11.879]], "sites_fractional": [["P", 0.3255, 0.2736, 0.2151], ["O", 0.4719, 0.1289, 0.7061], ["Y", 0.2421, 0.1364, 0.9949], ["O", 0.2945, 0.289, 0.0901], ["O", 0.5313, 0.3173, 0.5278], ["P", 0.8958, 0.8744, 0.4109], ["P", 0.4641, 0.9895, 0.1496], ["O", 0.309, 0.5, 0.4628], ["O", 0.2057, 0.0745, 0.465], ["N", 0.52, 0.7626, 0.5231], ["O", 0.4122, 0.6195, 0.7964], ["P", 0.4229, 0.5347, 0.0518], ["Y", 0.3287, 0.7224, 0.1945], ["O", 0.2048, 0.8585, 0.2562], ["O", 0.1268, 0.4612, 0.3659], ["N", 0.5917, 0.0154, 0.1077], ["O", 0.0098, 0.8685, 0.3436], ["O", 0.6687, 0.5487, 0.2447], ["O", 0.8668, 0.1826, 0.058], ["P", 0.2559, 0.1702, 0.4044], ["O", 0.132, 0.0211, 0.0855], ["N", 0.1849, 0.3447, 0.7055], ["P", 0.4096, 0.8205, 0.4746], ["P", 0.6613, 0.6252, 0.7947], ["O", 0.3871, 0.2186, 0.8816], ["O", 0.535, 0.527, 0.5341], ["O", 0.5069, 0.4638, 0.1379], ["O", 0.8076, 0.1817, 0.6727], ["O", 0.8031, 0.806, 0.3601], ["O", 0.4796, 0.8333, 0.7224], ["P", 0.4503, 0.1143, 0.8329], ["Y", 0.4451, 0.787, 0.9088], ["O", 0.9823, 0.5118, 0.2162], ["O", 0.103, 0.9239, 0.6395], ["O", 0.2042, 0.558, 0.671], ["P", 0.9798, 0.8941, 0.6491], ["P", 0.8213, 0.8872, 0.0213], ["O", 0.2702, 0.7698, 0.0068], ["Y", 0.9421, 0.6638, 0.8417], ["N", 0.5641, 0.1183, 0.9094], ["N", 0.1185, 0.6722, 0.2895], ["N", 0.247, 0.295, 0.4643], ["Y", 0.7389, 0.0484, 0.5727], ["P", 0.5805, 0.4229, 0.4764], ["O", 0.6377, 0.6899, 0.6794], ["O", 0.6755, 0.261, 0.0914], ["P", 0.1352, 0.4644, 0.7171], ["P", 0.6158, 0.0116, 0.9742], ["P", 0.1881, 0.7786, 0.9095], ["Y", 0.5009, 0.268, 0.0387], ["O", 0.3115, 0.7918, 0.5558], ["P", 0.916, 0.1284, 0.7216], ["N", 0.0251, 0.1883, 0.674], ["O", 0.5921, 0.5094, 0.7863], ["Y", 0.38, 0.6046, 0.5976], ["P", 0.46, 0.5012, 0.8183], ["P", 0.5454, 0.5216, 0.2562], ["O", 0.9625, 0.794, 0.7266], ["P", 0.4762, 0.0464, 0.4059], ["O", 0.2564, 0.816, 0.8068], ["N", 0.2486, 0.1809, 0.2723], ["O", 0.5304, 0.426, 0.3465], ["O", 0.764, 0.1215, 0.2312], ["O", 0.6617, 0.894, 0.63], ["N", 0.4843, 0.9988, 0.2844], ["O", 0.1181, 0.6744, 0.8937], ["O", 0.0249, 0.4928, 0.7691], ["N", 0.4456, 0.4545, 0.9428], ["O", 0.4022, 0.1509, 0.4343], ["N", 0.9329, 0.9743, 0.0263], ["O", 0.4292, 0.8696, 0.1191], ["O", 0.4658, 0.6153, 0.2767], ["O", 0.417, 0.9572, 0.4924], ["Y", 0.8204, 0.4737, 0.316], ["N", 0.9137, 0.134, 0.8565], ["O", 0.3019, 0.3936, 0.2768], ["Y", 0.3758, 0.2744, 0.6255], ["O", 0.3078, 0.5416, 0.102], ["O", 0.4515, 0.2554, 0.2185], ["O", 0.7717, 0.8612, 0.1339], ["O", 0.934, 0.8373, 0.5324], ["O", 0.8448, 0.7885, 0.9468], ["O", 0.5978, 0.0601, 0.446], ["O", 0.617, 0.6925, 0.8891], ["O", 0.2405, 0.1453, 0.6859], ["O", 0.368, 0.0132, 0.8501], ["O", 0.4683, 0.654, 0.0441], ["O", 0.3885, 0.0761, 0.0923], ["O", 0.3888, 0.7949, 0.3554], ["P", 0.8699, 0.0871, 0.9661], ["P", 0.0925, 0.8009, 0.2545], ["O", 0.5808, 0.903, 0.9211], ["N", 0.7557, 0.0036, 0.9643], ["O", 0.1393, 0.1996, 0.8621], ["N", 0.0346, 0.8182, 0.133], ["P", 0.0433, 0.5636, 0.3156], ["O", 0.1019, 0.8807, 0.9337], ["P", 0.7785, 0.2235, 0.1563], ["P", 0.0582, 0.9229, 0.0567], ["Y", 0.6947, 0.9615, 0.2711], ["P", 0.1385, 0.2142, 0.7347], ["N", 0.8993, 0.9978, 0.6736], ["O", 0.7817, 0.5887, 0.7946], ["O", 0.7071, 0.4221, 0.4584], ["O", 0.8342, 0.3185, 0.2185], ["P", 0.2458, 0.4127, 0.3963], ["O", 0.9556, 0.5732, 0.4092], ["O", 0.8479, 0.9952, 0.4203], ["Y", 0.2794, 0.9522, 0.6702], ["P", 0.5735, 0.8031, 0.6401], ["O", 0.4135, 0.4283, 0.7238]]}, "structure_after_r2scan": {"lattice_angstrom": [[12.052, 0.509, 0.427], [0.509, 11.76, 0.151], [0.427, 0.151, 11.6]], "sites_fractional": [["P", 0.2752, 0.3115, 0.1992], ["O", 0.5188, 0.1205, 0.7087], ["Y", 0.2522, 0.1113, 0.0382], ["O", 0.2185, 0.2936, 0.0894], ["O", 0.509, 0.3279, 0.5259], ["P", 0.8946, 0.9025, 0.4139], ["P", 0.4578, 0.0276, 0.157], ["O", 0.2734, 0.5207, 0.4455], ["O", 0.205, 0.0901, 0.4649], ["N", 0.5785, 0.8058, 0.4668], ["O", 0.4168, 0.6374, 0.7694], ["P", 0.447, 0.5669, 0.0376], ["Y", 0.3413, 0.7582, 0.1762], ["O", 0.2046, 0.8012, 0.3058], ["O", 0.0771, 0.4733, 0.4329], ["N", 0.5724, 0.9675, 0.1004], ["O", 0.0112, 0.8967, 0.3419], ["O", 0.6665, 0.5622, 0.251], ["O", 0.8431, 0.166, 0.0709], ["P", 0.2569, 0.1922, 0.4121], ["O", 0.1149, 0.0166, 0.1104], ["N", 0.1862, 0.3043, 0.7298], ["P", 0.451, 0.8303, 0.4407], ["P", 0.6786, 0.6198, 0.7529], ["O", 0.4152, 0.2335, 0.8629], ["O", 0.5019, 0.543, 0.5143], ["O", 0.5348, 0.4919, 0.1206], ["O", 0.8512, 0.1734, 0.6774], ["O", 0.8113, 0.8458, 0.3524], ["O", 0.5062, 0.8328, 0.6779], ["P", 0.4824, 0.1157, 0.8398], ["Y", 0.4606, 0.8112, 0.8628], ["O", 0.9692, 0.4955, 0.2514], ["O", 0.0929, 0.8748, 0.5914], ["O", 0.1893, 0.5202, 0.685], ["P", 0.9737, 0.8606, 0.6363], ["P", 0.83, 0.8631, 0.037], ["O", 0.2892, 0.7882, 0.9728], ["Y", 0.9546, 0.641, 0.845], ["N", 0.5898, 0.1179, 0.9176], ["N", 0.0438, 0.6753, 0.3408], ["N", 0.2302, 0.3119, 0.4753], ["Y", 0.7365, 0.066, 0.5974], ["P", 0.5592, 0.4305, 0.4708], ["O", 0.6689, 0.683, 0.6296], ["O", 0.6495, 0.2432, 0.1274], ["P", 0.1333, 0.4259, 0.746], ["P", 0.6249, 0.9931, 0.9709], ["P", 0.1967, 0.7956, 0.8879], ["Y", 0.5092, 0.2922, 0.0276], ["O", 0.357, 0.7761, 0.5133], ["P", 0.9394, 0.0924, 0.7347], ["N", 0.0694, 0.111, 0.6958], ["O", 0.6027, 0.5125, 0.7432], ["Y", 0.3404, 0.6011, 0.5901], ["P", 0.4736, 0.5187, 0.7949], ["P", 0.5467, 0.5349, 0.2491], ["O", 0.968, 0.7519, 0.7077], ["P", 0.4775, 0.0685, 0.4175], ["O", 0.249, 0.8436, 0.774], ["N", 0.2619, 0.1973, 0.2769], ["O", 0.5322, 0.4277, 0.3334], ["O", 0.7381, 0.0731, 0.2379], ["O", 0.6976, 0.8914, 0.6147], ["N", 0.4908, 0.0489, 0.2857], ["O", 0.1326, 0.6924, 0.8773], ["O", 0.029, 0.4574, 0.8178], ["N", 0.4715, 0.4828, 0.9287], ["O", 0.3911, 0.1687, 0.4582], ["N", 0.9293, 0.9522, 0.0581], ["O", 0.3584, 0.9562, 0.1403], ["O", 0.4551, 0.625, 0.2731], ["O", 0.4133, 0.964, 0.4802], ["Y", 0.8011, 0.4484, 0.3216], ["N", 0.9225, 0.1095, 0.8727], ["O", 0.2133, 0.4168, 0.2729], ["Y", 0.388, 0.2646, 0.655], ["O", 0.3315, 0.5767, 0.095], ["O", 0.3926, 0.3443, 0.1733], ["O", 0.7643, 0.8178, 0.1385], ["O", 0.9143, 0.8264, 0.5255], ["O", 0.8737, 0.7721, 0.9538], ["O", 0.5877, 0.0729, 0.4683], ["O", 0.62, 0.692, 0.8444], ["O", 0.2753, 0.1156, 0.6957], ["O", 0.4071, 0.0198, 0.8782], ["O", 0.4855, 0.6877, 0.0271], ["O", 0.4234, 0.14, 0.0936], ["O", 0.4475, 0.8312, 0.3117], ["P", 0.8678, 0.0656, 0.9849], ["P", 0.0844, 0.7854, 0.2825], ["O", 0.6084, 0.8993, 0.8907], ["N", 0.7627, 0.9819, 0.9812], ["O", 0.1632, 0.1492, 0.887], ["N", 0.0726, 0.7992, 0.1446], ["P", 0.9906, 0.5603, 0.3592], ["O", 0.1068, 0.894, 0.94], ["P", 0.7518, 0.1886, 0.1826], ["P", 0.0632, 0.9134, 0.0729], ["Y", 0.659, 0.9105, 0.2762], ["P", 0.1633, 0.1669, 0.7583], ["N", 0.9062, 0.9695, 0.6925], ["O", 0.797, 0.5785, 0.7703], ["O", 0.6843, 0.4212, 0.4715], ["O", 0.8028, 0.2731, 0.254], ["P", 0.2029, 0.4302, 0.4091], ["O", 0.8843, 0.5581, 0.4376], ["O", 0.8593, 0.023, 0.4501], ["Y", 0.2361, 0.9601, 0.6042], ["P", 0.6113, 0.8089, 0.5999], ["O", 0.4168, 0.4383, 0.7215]]}, "run_times": ["r²SCAN and HSE06 on the channel's crystal in our DFT code (4 atoms): 11 s on 16 vCPUs (Intel Xeon).", "melt, quench and vibrations of the glass with PET-MAD, 6 runs (111 atoms): 2,135 to 3,174 s each on 4 vCPUs (AMD EPYC).", "r²SCAN relaxation of the glass in our DFT code, 4 runs (111 atoms): 310 to 670 s each on 16 vCPUs (AMD EPYC, Intel Xeon).", "levels of the glass in our DFT code, once with HSE06 and twice with dielectric-dependent PBE0, 4 runs (111 atoms): 219 to 534 s each on 16 vCPUs (AMD EPYC, Intel Xeon).", "r²SCAN relaxation of the glass in our DFT code, with no result, 2 runs: 648 to 773 s each on 16 vCPUs (AMD EPYC).", "melt and quench of the insulator on the channel with PET-MAD, 10 runs (296 atoms): 713 to 2,652 s each on 16 vCPUs (AMD EPYC, Intel Xeon).", "r²SCAN relaxation of the stack in our DFT code, 10 runs (386 atoms): 620 to 1,582 s each on 16 vCPUs (AMD EPYC, Intel Xeon)."]}